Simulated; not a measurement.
{"formula": "Y3RhGa3", "space_group": "C2/m", "property": "Bader charges", "method": {"name": "r²SCAN, with Bader's analysis of the density", "program": "our DFT code", "known_error": "In our tests on over 100 crystals, our DFT code's and VASP's mean charges of an element differed by 0.01 e in the median, and by about 0.3 e at most, in perchlorates, where our DFT code's match a calculation with all the electrons."}, "notes": ["Sites are numbered by element in the order of the structure's list, and are given only where an element's atoms differ by 0.05 e or more.", "A Bader charge is not an oxidation state: in a salt it's usually smaller, and in an alloy it also counts how the atoms share the space.", "Our own script averages the atoms' charges, and gives any maximum of the density on a bond between two like atoms of a non-metal or metalloid to those atoms.", "Electrons between the atoms, as in an electride, count as an atom's unless the density has a maximum there."], "values": {"mean_charges_e": {"Y": 1.62, "Rh": -1.45, "Ga": -1.13}, "charges_of_unlike_sites_e": {"Y1": 1.66, "Y2": 1.58, "Y3": 1.61, "Ga1": -0.35, "Ga2": -1.56, "Ga3": -1.48}, "mean_basin_volumes_Å3": {"Y": 17.2, "Rh": 24.8, "Ga": 25.7}}, "structure": {"cell": {"a": 10.854, "b": 4.272, "c": 14.098, "beta": 110.08}, "sites": [["Y", "4i", 0.0298, 0, 0.3822], ["Y", "4i", 0.1045, 0, 0.9225], ["Y", "4i", 0.2389, 0, 0.2353], ["Rh", "4i", 0.2547, 0, 0.5946], ["Ga", "4i", 0.3629, 0, 0.4594], ["Ga", "4i", 0.392, 0, 0.9235], ["Ga", "4i", 0.4645, 0, 0.7654]], "relaxed_in": "r²SCAN", "starting_structure": "a calculated one from the Alexandria database"}, "ground_state": {"method": "r²SCAN", "program": "our DFT code", "energy_above_hull_meV_per_atom": 16, "magnetic_order": "none"}, "run_times": {"this_property": ["Our DFT code, r²SCAN single point with Bader charges (14 atoms, 288 k-points): 23 s on 16 vCPUs (AMD EPYC)."]}}